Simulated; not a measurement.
{"formula": "DyPd2Si2", "space_group": "I4/mmm", "property": "Bader charges", "method": {"name": "r²SCAN, with Bader's analysis of the density", "program": "our DFT code", "known_error": "In our tests on ten compounds of lanthanides with 4f in the core, our DFT code's charge on the lanthanide was 0.03 to 0.08 e higher than VASP's, and no other element's differed by more."}, "notes": ["A Bader charge is not an oxidation state: in a salt it's usually smaller, and in an alloy it also counts how the atoms share the space.", "Our own script averages the atoms' charges, and gives any maximum of the density on a bond between two like atoms of a non-metal or metalloid to those atoms.", "Electrons between the atoms, as in an electride, count as an atom's unless the density has a maximum there.", "The remaining notes are on the crystal's structure and ground state.", "Dy is calculated as trivalent, with its 4f electrons held in the core, so their moment and levels are left out. Its PAW file is pslibrary's, regenerated with an added f projector that was set by agreement with VASP."], "caution": "The crystal's structure or ground state is in some doubt; see the notes after the results.", "values": {"mean_charges_e": {"Dy": 1.68, "Pd": -0.83, "Si": -0.01}, "mean_basin_volumes_Å3": {"Dy": 16.2, "Pd": 18.6, "Si": 15.5}}, "structure": {"cell": {"a": 4.129, "c": 9.902}, "sites": [["Dy", "2a", 0, 0, 0], ["Pd", "4d", 0, 0.5, 0.25], ["Si", "4e", 0, 0, 0.3831]], "relaxed_in": "r²SCAN", "starting_structure": "a calculated one from the Materials Project"}, "ground_state": {"method": "r²SCAN", "program": "our DFT code", "energy_above_hull_meV_per_atom": 0, "magnetic_order_without_4f_moments": "none"}, "notes_on_the_results": {"notes": ["The remaining notes are on the crystal's structure and ground state.", "Learned potentials relaxed some other structures of this formula and put them higher, and DFT didn't calculate them, so one may still be lower."]}, "run_times": {"this_property": ["Our DFT code, r²SCAN single point with Bader charges (5 atoms, 1,125 k-points): 16 s on 4 vCPUs (AMD EPYC)."]}}